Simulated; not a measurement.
{"property": "energy of a planar fault", "host": "GaN", "host_structure": "wurtzite", "fault": "I3 (T2) stacking fault on (0 0 0 1)", "series": ["The I3 (T2) stacking fault on (0 0 0 1) in wurtzite crystals", "Planar faults in wurtzite GaN"], "definition": "The energy is the excess over the perfect crystal, for each unit of the fault's area.", "method": "r²SCAN, with plane waves and PAW, in a periodic cell of 40 atoms with no vacuum, and one fault in its 52 Å. The stacking defines the structure, so none was searched for. The atoms and the cell relaxed along the normal, keeping the threefold symmetry. The plane waves faded out smoothly about a cutoff of 510 eV, with Gaussian smearing of 0.01 eV, and energies are taken to zero width. It was relaxed on 9×9×1 k-points, and its energy is on 14×14×1. The DFT code's search for lower electronic states ran on each final structure, and included magnetic ones. HSE06, PBEsol and LDA repeated it as single points on r²SCAN's structures, at 480, 480 and 480 eV. The structures were scaled by 1.000 for PBEsol and 0.991 for LDA, which brings the pure host to that functional's own volume. HSE06 took the coarser mesh, and its energies add r²SCAN's change from that to the finer one. TASK gave band edges alone. There is no spin–orbit coupling, and no vibration or temperature. Neighbours are listed out to 2.37 Å, or to 1.22 times the nearest one's distance if that is more.", "known_errors": "Against measured intrinsic, I2 and single Shockley faults in 20 semiconductors, the median error was 10% (6 mJ/m²) in r²SCAN, 11% in HSE06, 18% in PBEsol and 29% in LDA. r²SCAN missed by a factor of 1.7 to 4.6 in ZnO, where it was low, and in GaN, InN, BeO, ZnS and ZnSe, where it was high. Other stackings' energies weren't checked. Cells half as long again moved 14 faults' energies by 1.2 mJ/m² (0.5%) on average, and at most by 9 (2.5%).", "fault_energy_mJ_per_m2": {"r2SCAN": 50.0, "HSE06": 68.7, "PBEsol": 40.7, "LDA": 37.5}, "agreement": "The methods agree on the sign. They span 31.2, or 63% of their mean size.", "band_edges": {"about": "These are one-electron levels of the repeated cell, with no exciton. Each shift is from the perfect crystal's edge, aligned by the atoms' potentials midway between faults, and a narrowing over the gap means that the bands overlap. r²SCAN looked for the edges at the crystal's valleys and along lines of the plane's zone, and the other functionals took its best k-points, which are in the cell's first two reciprocal vectors. A share is a level's within 8 Å of a fault's middle, where 30% of the atoms lie. A level that the fault binds weakly or repels depends on the faults' spacing, and on the field that their steps of potential leave between them. A shift away from the gap comes from the repetition, and a lone fault has none. Against 12 measured falls of an exciton's energy at stacking faults, HSE06's narrowing had a median error of 23% (0.03 eV). It was within 15% for six of seven faults in 4H-SiC and 78% too large for the (4,1) fault, and 31 to 52% too small in GaN, ZnO and GaAs. Other boundaries' levels weren't checked. Cells half as long again moved five narrowings by 0.02 eV (14%) on average, and more than doubled 3C-SiC's, which is polar.", "HSE06": {"perfect_gap_eV": 3.214, "narrowing_eV": 0.069, "last_filled_level": {"shift_eV": 0.035, "share_near_a_fault": 0.36, "k_in_the_plane": [0.0, 0.0]}, "first_empty_level": {"shift_eV": -0.034, "share_near_a_fault": 0.4, "k_in_the_plane": [0.0, 0.0]}}, "r2SCAN": {"perfect_gap_eV": 2.367, "narrowing_eV": 0.063, "last_filled_level": {"shift_eV": 0.033, "share_near_a_fault": 0.36, "k_in_the_plane": [0.0, 0.0]}, "first_empty_level": {"shift_eV": -0.03, "share_near_a_fault": 0.39, "k_in_the_plane": [0.0, 0.0]}}, "TASK": {"perfect_gap_eV": 3.11, "narrowing_eV": 0.08, "last_filled_level": {"shift_eV": 0.04, "share_near_a_fault": 0.37, "k_in_the_plane": [0.0, 0.0]}, "first_empty_level": {"shift_eV": -0.04, "share_near_a_fault": 0.42, "k_in_the_plane": [0.0, 0.0]}}, "agreement_on_the_narrowing": "The methods agree on the sign. They span 0.017, or 24% of their mean size."}, "rise_in_an_electron's_potential_energy_across_the_fault_towards_the_cation_face_eV": {"r2SCAN": -0.185, "HSE06": -0.198, "PBEsol": -0.174, "LDA": -0.173}, "at_the_fault_r2SCAN": {"energy_for_each_cell_of_the_plane_meV": 27.4, "area_of_that_cell_ang2": 8.78, "on_the_coarser_mesh_mJ_per_m2": 50.1, "expansion_along_the_normal_ang": 0.011, "before_relaxing_mJ_per_m2": 50.6, "layers_by_cubic_or_hexagonal_stacking": "hhhhhhhhhchchhhhhhhh", "nearest_inequivalent_atoms": [{"element": "N", "height_ang": -4.21, "stacking": "hexagonal", "neighbours_ang": "3 Ga at 1.946, 1 Ga at 1.953", "bader_charge_e": -1.66}, {"element": "Ga", "height_ang": -3.57, "stacking": "cubic", "neighbours_ang": "3 N at 1.946, 1 N at 1.955", "bader_charge_e": 1.67}, {"element": "N", "height_ang": -1.62, "stacking": "cubic", "neighbours_ang": "3 Ga at 1.947, 1 Ga at 1.955", "bader_charge_e": -1.66}, {"element": "Ga", "height_ang": -0.98, "stacking": "hexagonal", "neighbours_ang": "3 N at 1.947, 1 N at 1.953", "bader_charge_e": 1.66}, {"element": "N", "height_ang": 0.98, "stacking": "hexagonal", "neighbours_ang": "3 Ga at 1.946, 1 Ga at 1.953", "bader_charge_e": -1.66}, {"element": "Ga", "height_ang": 1.61, "stacking": "cubic", "neighbours_ang": "3 N at 1.946, 1 N at 1.955", "bader_charge_e": 1.67}, {"element": "N", "height_ang": 3.57, "stacking": "cubic", "neighbours_ang": "3 Ga at 1.947, 1 Ga at 1.955", "bader_charge_e": -1.66}, {"element": "Ga", "height_ang": 4.21, "stacking": "hexagonal", "neighbours_ang": "3 N at 1.947, 1 N at 1.953", "bader_charge_e": 1.66}]}, "perfect_crystal_r2SCAN": {"space_group": "P6_3mc (186)", "unstrained_cell_to_which_the_indices_refer": {"a_ang": 3.184, "b_ang": 3.184, "c_ang": 5.184, "alpha": 90.0, "beta": 90.0, "gamma": 120.0}, "bulk_modulus_at_fixed_shape_and_sites_GPa": 197, "unstrained_gap_eV": 2.37, "atoms": [{"element": "N", "neighbours_ang": "3 Ga at 1.946, 1 Ga at 1.953", "bader_charge_e": -1.67}, {"element": "Ga", "neighbours_ang": "3 N at 1.946, 1 N at 1.953", "bader_charge_e": 1.67}]}, "structure_r2SCAN": {"space_group": "P3m1 (156)", "cell_ang": [[3.184, 0.0, 0.0], [1.592, 2.757, 0.0], [0.0, 0.0, 51.854]], "atoms_ang": ["Ga 0.000 0.000 -0.005", "N 0.000 0.000 1.948", "Ga 1.592 0.919 2.587", "N 1.592 0.919 4.540", "Ga 0.000 0.000 5.180", "N 0.000 0.000 7.133", "Ga 1.592 0.919 7.772", "N 1.592 0.919 9.725", "Ga 0.000 0.000 10.365", "N 0.000 0.000 12.318", "Ga 1.592 0.919 12.957", "N 1.592 0.919 14.910", "Ga 0.000 0.000 15.550", "N 0.000 0.000 17.502", "Ga 1.592 0.919 18.142", "N 1.592 0.919 20.095", "Ga 0.000 0.000 20.735", "N 0.000 0.000 22.688", "Ga 1.592 0.919 23.325", "N 1.592 0.919 25.280", "Ga 3.184 1.838 25.922", "N 3.184 1.838 27.875", "Ga 1.592 0.919 28.513", "N 1.592 0.919 30.468", "Ga 0.000 0.000 31.110", "N 0.000 0.000 33.063", "Ga 1.592 0.919 33.702", "N 1.592 0.919 35.655", "Ga 0.000 0.000 36.295", "N 0.000 0.000 38.247", "Ga 1.592 0.919 38.887", "N 1.592 0.919 40.840", "Ga 0.000 0.000 41.479", "N 0.000 0.000 43.432", "Ga 1.592 0.919 44.072", "N 1.592 0.919 46.025", "Ga 0.000 0.000 46.664", "N 0.000 0.000 48.617", "Ga 1.592 0.919 49.257", "N 1.592 0.919 51.210"]}, "run_times": ["r²SCAN relaxation of the perfect crystal, in the DFT code (4 atoms): 12 s on 8 vCPUs (AMD EPYC).", "r²SCAN relaxation of a fault, with single points of it and of the perfect crystal, in the DFT code (40 atoms): 84 s on 16 vCPUs (AMD EPYC).", "HSE06 single points on r²SCAN's structures, in the DFT code (40 atoms): 24 s on one H200.", "PBEsol search for the perfect crystal's volume, in the DFT code (4 atoms): 4 s on 8 vCPUs (AMD EPYC).", "PBEsol single points on r²SCAN's structures, in the DFT code (40 atoms): 39 s on 16 vCPUs (AMD EPYC).", "LDA search for the perfect crystal's volume, in the DFT code (4 atoms): 4 s on 8 vCPUs (AMD EPYC).", "LDA single points on r²SCAN's structures, in the DFT code (40 atoms): 36 s on 16 vCPUs (AMD EPYC).", "TASK single points on r²SCAN's structures, in the DFT code (40 atoms): 61 s on 16 vCPUs (AMD EPYC)."]}